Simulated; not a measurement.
{"subject": "Diffusion of Zn in place of Ni, with one Ni vacancy, along the (101) twin boundary of NiSi (MnP type)", "series": ["Vacancies, alone or with a guest, diffusing along the (101) twin boundary of NiSi (MnP type), in which the moving element changes", "Diffusion of Zn in place of Ni, with one Ni vacancy, along grain boundaries of NiSi (MnP type), in which the boundary changes"], "method": "Plane-wave PAW r²SCAN, at a cutoff of 480 eV, with no spin–orbit coupling, zero-point energy, tunnelling or entropy. The periodic cell has 224 sites and one defect, 10.1 Å from its images. Its size is fixed, as are the atoms at its second boundary, 13.3 Å away. The perfect crystal's cell has 96 sites, and meshes that are about as dense. A learned potential proposed the defect's forms and the hops between them, some of several atoms at once, within about 4.5 Å of the boundary. An optimiser of ours then relaxed on r²SCAN's forces the forms that might be lowest, and the forms and saddles of the lowest routes, aiming at 0.03 eV/Å, on 4 k-points and with a Gaussian smearing of 0.25 eV. Those runs had no spin. It passed by those of the host's hops that the potential, corrected by the case's DFT results, put about 0.3 eV or more under their route's top. Hops in which atoms pass from site to site in a ring round the cell, or that take an antisite about half its width from the rest of the defect, were left out. Each relaxed hop was traced from end to end, in steps that move no atom by more than about 1 Å, so a short one may have no points but its ends and its top. No frequencies were calculated. Each energy is a single point on 21 k-points, with a search for lower electronic states, extrapolated from a smearing of 0.15 eV. There the program solves a few k-points and interpolates to the rest, and the search's trials take a coarser mesh. The other methods are such single points on r²SCAN's deciding structures, on 21 k-points, scaled to their own volume of NiSi: PBEsol (360 eV, lengths × 0.9978) and RPBE (360 eV, lengths × 1.0162). Lengths, charges and moments are r²SCAN's. A route is a chain of hops that carries Zn on without end, at least partly along the named direction, and its migration barrier is its highest point over that defect's lowest form. A guest and its vacancy or extra atom travel together, within about half the cell's width, so routes on which they part are left out. Of the host's atoms only Ni was sent from site to site, so forms and routes with antisites weren't sought, though any that turned up count. They could raise or lower the barrier. Each migration barrier counts from the lowest state in its own cell, so where the boundary binds the mover it can have a higher one than the crystal and still carry more.", "known_errors": "In random cases without a gap, a second search, twice as hard and on another potential, changed the easiest direction's value by 0.03 eV on average (2% of the mean value), and by over 0.1 eV in 4 of 32, and the other direction's by 0.02 eV on average (1% of the mean value), and by over 0.1 eV in 3 of 32. In tests, mostly of metals' grain boundaries, a new search in a cell of about twice the area changed the easiest direction's value by 0.15 eV on average (8% of the mean value), and by over 0.1 eV in 7 of 12, and the other direction's by 0.13 eV on average (6% of the mean value), and by over 0.1 eV in 3 of 11. One ordered boundary or interface at 0 K isn't a real one, which is more disordered and has many routes. ", "lab_check": "Too few measurements could be compared to pass or fail our migration barriers in conducting compounds. The mean error of r²SCAN was 1.56 eV for 3 loosely measured activation energies of guests in films of TiN (205% of their size, with all of ours too high). Such measurements disagree widely, and a film may have open gaps between its grains.", "clean_boundary": {"method": "r²SCAN", "crystal": "MnP type", "disorientation_deg": 85.01, "energy_J_m2": 0.573, "excess_volume_A": 0.15, "roomiest_hole_radius_A": 2.06, "roomiest_hole_radius_in_the_bulk_A": 1.93, "repeat_in_coincidence_cells": 2, "found_by": "A search of 978 trials on interatomic potentials, ranked by the learned PET-MAD, varied the grains' slide, the boundary's number of atoms and its repeat, at the crystal's composition. r²SCAN relaxed the lowest candidates, and this is the lowest of those that ended soundly, or the simplest that ties with it."}, "doubts": ["At the boundary a lone Ni vacancy's lowest route passes through antisites in r²SCAN. Those weren't sought systematically beside the guest, so the guest's barrier may be too high, and its values don't compare with that vacancy's.", "Some of these results are doubtful; see the notes after them."], "in_the_perfect_crystal": [{"defect": "Zn in place of Ni, with one Ni vacancy", "searched": {"PET-MAD": {"starts": 44, "forms": 45, "paths": 295}, "r²SCAN": {"forms": 15, "paths": 4, "further_tops_looked_at": 13}}, "forms": [{"form": "A", "Zn": {"neighbours_A": {"Si": [2.37, 2.47, 2.47, 2.5, 2.52, 2.58], "Ni": [2.58, 2.62, 2.63, 2.69]}, "next_atom_beyond_those_A": 3.24, "Voronoi_volume_A3": 12.9, "from_the_nearest_Ni_site_A": 0.06, "Bader_charge_e": 0.17}, "emptiest_Ni_site_before_it_was_emptied": {"neighbours_A": {"Si": [2.26, 2.31, 2.31, 2.36, 2.39, 2.39], "Ni": [2.64, 2.64, 2.69, 2.69]}, "next_atom_beyond_those_A": 3.34, "Voronoi_volume_A3": 11.5}, "nearest_atom_to_that_site_now_A": 2.05, "Zn_to_that_A": 3.86, "over_the_lowest_form_eV": {"r²SCAN": 0.0}}, {"form": "B", "Zn": {"neighbours_A": {"Si": [2.38, 2.46, 2.47, 2.52, 2.57, 2.59], "Ni": [2.59, 2.61, 2.62, 2.74]}, "next_atom_beyond_those_A": 3.16, "Voronoi_volume_A3": 13.1, "from_the_nearest_Ni_site_A": 0.11, "Bader_charge_e": 0.16}, "emptiest_Ni_site_before_it_was_emptied": {"neighbours_A": {"Si": [2.26, 2.31, 2.31, 2.36, 2.39, 2.39], "Ni": [2.64, 2.64, 2.69, 2.69]}, "next_atom_beyond_those_A": 3.34, "Voronoi_volume_A3": 11.5}, "nearest_atom_to_that_site_now_A": 1.86, "Zn_to_that_A": 4.14, "over_the_lowest_form_eV": {"r²SCAN": 0.03}}, {"form": "C", "Zn": {"neighbours_A": {"Si": [2.38, 2.47, 2.48, 2.49, 2.53, 2.56], "Ni": [2.56, 2.61, 2.63, 2.69]}, "next_atom_beyond_those_A": 3.3, "Voronoi_volume_A3": 12.8, "from_the_nearest_Ni_site_A": 0.1, "Bader_charge_e": 0.14}, "emptiest_Ni_site_before_it_was_emptied": {"neighbours_A": {"Si": [2.26, 2.31, 2.31, 2.36, 2.39, 2.39], "Ni": [2.64, 2.64, 2.69, 2.69]}, "next_atom_beyond_those_A": 3.34, "Voronoi_volume_A3": 11.5}, "nearest_atom_to_that_site_now_A": 2.07, "Zn_to_that_A": 4.22, "over_the_lowest_form_eV": {"r²SCAN": 0.09}}, {"form": "D", "Zn": {"neighbours_A": {"Si": [2.39, 2.45, 2.46, 2.47, 2.48, 2.53], "Ni": [2.58, 2.59, 2.63]}, "next_atom_beyond_those_A": 3.31, "Voronoi_volume_A3": 13.3, "from_the_nearest_Ni_site_A": 0.07, "Bader_charge_e": 0.1}, "emptiest_Ni_site_before_it_was_emptied": {"neighbours_A": {"Si": [2.26, 2.31, 2.31, 2.36, 2.39, 2.39], "Ni": [2.64, 2.64, 2.69, 2.69]}, "next_atom_beyond_those_A": 3.34, "Voronoi_volume_A3": 11.5}, "nearest_atom_to_that_site_now_A": 2.2, "Zn_to_that_A": 2.64, "over_the_lowest_form_eV": {"r²SCAN": 0.14}}, {"form": "E", "Zn": {"neighbours_A": {"Si": [2.39, 2.44, 2.45, 2.47, 2.53, 2.54], "Ni": [2.6, 2.61, 2.61, 2.7]}, "next_atom_beyond_those_A": 3.46, "Voronoi_volume_A3": 12.7, "from_the_nearest_Ni_site_A": 0.08, "Bader_charge_e": 0.09}, "emptiest_Ni_site_before_it_was_emptied": {"neighbours_A": {"Si": [2.26, 2.31, 2.31, 2.36, 2.39, 2.39], "Ni": [2.64, 2.64, 2.69, 2.69]}, "next_atom_beyond_those_A": 3.34, "Voronoi_volume_A3": 11.5}, "nearest_atom_to_that_site_now_A": 2.07, "Zn_to_that_A": 3.27, "over_the_lowest_form_eV": {"r²SCAN": 0.22}}, {"form": "F", "Zn": {"neighbours_A": {"Ni": [2.33, 2.38, 2.51, 2.54], "Si": [2.44, 2.57]}, "next_atom_beyond_those_A": 2.85, "Voronoi_volume_A3": 14.6, "from_the_nearest_Ni_site_A": 2.12, "Bader_charge_e": 0.36}, "antisites": ["Si on Ni, 3.3 Å from the empty site", "Zn on Si, 2.4 Å from the empty site"], "element_of_the_empty_site": "Ni", "emptiest_Ni_site_before_it_was_emptied": {"neighbours_A": {"Si": [2.26, 2.31, 2.31, 2.36, 2.39, 2.39], "Ni": [2.64, 2.64, 2.69, 2.69]}, "next_atom_beyond_those_A": 3.34, "Voronoi_volume_A3": 11.5}, "nearest_atom_to_that_site_now_A": 0.12, "Zn_to_that_A": 2.5, "host_atoms_well_off_their_sites": 1, "over_the_lowest_form_eV": {"r²SCAN": 0.7}}], "main_hops": [{"hop": 1, "between_forms": ["F", "E"], "atoms_that_move_A": [["Si", 2.31], ["Zn", 2.07]], "Zn_at_the_top": {"neighbours_A": {"Ni": [2.44, 2.47, 2.73], "Si": [2.46, 2.47, 2.49, 2.55, 2.65, 2.8]}, "next_atom_beyond_those_A": 3.08, "Voronoi_volume_A3": 14.0, "Bader_charge_e": 0.28}, "top_over_its_two_ends_eV": {"r²SCAN": [0.4, 0.88]}, "top_over_the_lowest_form_eV": {"r²SCAN": 1.11}}, {"hop": 2, "between_forms": ["F", "F"], "atoms_that_move_A": [["Si", 2.04], ["Si", 2.04]], "Si_at_the_top": {"neighbours_A": {"Ni": [2.3], "Si": [2.39, 2.4, 2.43, 2.46], "Zn": [2.53]}, "next_atom_beyond_those_A": 2.84, "Voronoi_volume_A3": 14.1, "Bader_charge_e": 0.01}, "top_over_its_two_ends_eV": {"r²SCAN": [1.38, 1.38]}, "top_over_the_lowest_form_eV": {"r²SCAN": 2.08}}, {"hop": 3, "between_forms": ["E", "D"], "atoms_that_move_A": [["Ni", 2.75]], "Ni_at_the_top": {"neighbours_A": {"Si": [2.14, 2.23, 2.27, 2.64, 2.75], "Ni": [2.53, 2.76], "Zn": [2.77]}, "next_atom_beyond_those_A": 3.09, "Voronoi_volume_A3": 13.8, "Bader_charge_e": -0.41}, "top_over_its_two_ends_eV": {"r²SCAN": [1.89, 1.98]}, "top_over_the_lowest_form_eV": {"r²SCAN": 2.12}}], "lowest_route_in_any_direction": {"hops_in_a_repeat": 12, "repeat_A": 3.34, "highest_hop": 3, "migration_barrier_eV": {"r²SCAN": 2.12, "PBEsol": 2.11, "RPBE": 1.85}}}], "at_the_boundary": [{"defect": "Zn in place of Ni, with one Ni vacancy", "searched": {"PET-MAD": {"starts": 212, "forms": 315, "paths": 605}, "r²SCAN": {"forms": 36, "paths": 29, "further_tops_looked_at": 61}}, "forms": [{"form": "A", "Zn": {"height_A": 0.21, "neighbours_A": {"Ni": [2.45, 2.67, 2.67, 2.73], "Si": [2.5, 2.55, 2.55, 2.64, 3.03, 3.03]}, "next_atom_beyond_those_A": 3.62, "Voronoi_volume_A3": 16.1, "from_the_nearest_Ni_site_A": 1.51, "Bader_charge_e": 0.34}, "emptiest_Ni_site_before_it_was_emptied": {"height_A": 0.34, "neighbours_A": {"Si": [2.26, 2.31, 2.32, 2.38, 2.42], "Ni": [2.54, 2.58, 2.65, 2.78, 2.82]}, "next_atom_beyond_those_A": 3.23, "Voronoi_volume_A3": 12.2}, "nearest_atom_to_that_site_now_A": 1.52, "Zn_to_that_A": 1.52, "over_the_lowest_form_eV": {"r²SCAN": 0.0}}, {"form": "B", "Zn": {"height_A": 0.21, "neighbours_A": {"Ni": [2.45, 2.67, 2.67, 2.73], "Si": [2.5, 2.54, 2.55, 2.64, 3.03, 3.03]}, "next_atom_beyond_those_A": 3.61, "Voronoi_volume_A3": 16.1, "from_the_nearest_Ni_site_A": 2.01, "Bader_charge_e": 0.34}, "emptiest_Ni_site_before_it_was_emptied": {"height_A": 0.34, "neighbours_A": {"Si": [2.26, 2.31, 2.32, 2.38, 2.42], "Ni": [2.54, 2.58, 2.65, 2.78, 2.82]}, "next_atom_beyond_those_A": 3.23, "Voronoi_volume_A3": 12.2}, "nearest_atom_to_that_site_now_A": 2.01, "Zn_to_that_A": 2.02, "host_atoms_well_off_their_sites": 1, "over_the_lowest_form_eV": {"r²SCAN": 0.0}}, {"form": "C", "Zn": {"height_A": 0.03, "neighbours_A": {"Ni": [2.45, 2.54, 2.72, 2.8, 2.81], "Si": [2.5, 2.64, 2.75, 2.8, 2.93]}, "next_atom_beyond_those_A": 3.15, "Voronoi_volume_A3": 15.4, "from_the_nearest_Ni_site_A": 1.67, "Bader_charge_e": 0.45}, "emptiest_Ni_site_before_it_was_emptied": {"height_A": 0.34, "neighbours_A": {"Si": [2.26, 2.31, 2.32, 2.38, 2.42], "Ni": [2.54, 2.58, 2.65, 2.78, 2.82]}, "next_atom_beyond_those_A": 3.23, "Voronoi_volume_A3": 12.2}, "nearest_atom_to_that_site_now_A": 1.88, "Zn_to_that_A": 4.13, "host_atoms_well_off_their_sites": 1, "over_the_lowest_form_eV": {"r²SCAN": 0.24}}, {"form": "D", "Zn": {"height_A": 0.1, "neighbours_A": {"Si": [2.41, 2.51, 2.59, 2.71, 2.88], "Ni": [2.43, 2.46, 2.48, 2.88, 2.94]}, "next_atom_beyond_those_A": 3.14, "Voronoi_volume_A3": 14.4, "from_the_nearest_Ni_site_A": 1.54, "Bader_charge_e": 0.33}, "emptiest_Ni_site_before_it_was_emptied": {"height_A": 1.7, "neighbours_A": {"Si": [2.25, 2.3, 2.32, 2.34, 2.35, 2.37], "Ni": [2.58, 2.65, 2.66]}, "next_atom_beyond_those_A": 3.09, "Voronoi_volume_A3": 11.7}, "nearest_atom_to_that_site_now_A": 1.45, "Zn_to_that_A": 3.54, "host_atoms_well_off_their_sites": 1, "over_the_lowest_form_eV": {"r²SCAN": 0.63}}, {"form": "E", "Zn": {"height_A": 0.34, "neighbours_A": {"Ni": [2.36, 2.44, 2.63, 2.65, 2.75, 2.85], "Si": [2.43, 2.49, 2.5, 2.52]}, "next_atom_beyond_those_A": 3.09, "Voronoi_volume_A3": 13.3, "from_the_nearest_Ni_site_A": 0.71, "Bader_charge_e": 0.31}, "emptiest_Ni_site_before_it_was_emptied": {"height_A": 1.91, "neighbours_A": {"Si": [2.24, 2.25, 2.29, 2.29, 2.35, 2.35], "Ni": [2.54, 2.54, 2.55]}, "next_atom_beyond_those_A": 3.35, "Voronoi_volume_A3": 10.8}, "nearest_atom_to_that_site_now_A": 2.07, "Zn_to_that_A": 3.85, "host_atoms_well_off_their_sites": 2, "over_the_lowest_form_eV": {"r²SCAN": 0.83}}, {"form": "F", "Zn": {"height_A": 0.11, "neighbours_A": {"Ni": [2.38, 2.46, 2.51, 2.69, 2.74, 2.89], "Si": [2.48, 2.65, 2.67, 2.67]}, "next_atom_beyond_those_A": 3.1, "Voronoi_volume_A3": 14.4, "from_the_nearest_Ni_site_A": 1.76, "Bader_charge_e": 0.39}, "emptiest_Ni_site_before_it_was_emptied": {"height_A": 1.7, "neighbours_A": {"Si": [2.25, 2.3, 2.32, 2.34, 2.35, 2.36], "Ni": [2.58, 2.65, 2.66]}, "next_atom_beyond_those_A": 3.09, "Voronoi_volume_A3": 11.7}, "nearest_atom_to_that_site_now_A": 1.96, "Zn_to_that_A": 3.04, "host_atoms_well_off_their_sites": 3, "over_the_lowest_form_eV": {"r²SCAN": 1.11}}, {"form": "G", "Zn": {"height_A": 1.34, "neighbours_A": {"Si": [2.53, 2.54, 2.54, 2.55, 2.55, 2.72, 2.81], "Ni": [2.55, 2.57, 2.93]}, "next_atom_beyond_those_A": 3.33, "Voronoi_volume_A3": 14.0, "from_the_nearest_Ni_site_A": 0.46, "Bader_charge_e": 0.16}, "emptiest_Ni_site_before_it_was_emptied": {"height_A": 1.7, "neighbours_A": {"Si": [2.25, 2.3, 2.32, 2.34, 2.35, 2.36], "Ni": [2.58, 2.65, 2.66]}, "next_atom_beyond_those_A": 3.09, "Voronoi_volume_A3": 11.7}, "nearest_atom_to_that_site_now_A": 2.03, "Zn_to_that_A": 3.42, "over_the_lowest_form_eV": {"r²SCAN": 1.56}}, {"form": "H", "Zn": {"height_A": 0.17, "neighbours_A": {"Ni": [2.51, 2.57, 2.7, 2.7, 2.78], "Si": [2.57, 2.58, 2.64]}, "next_atom_beyond_those_A": 3.24, "Voronoi_volume_A3": 16.1, "from_the_nearest_Ni_site_A": 1.71, "Bader_charge_e": 0.33}, "antisites": ["Si on Ni, 3.8 Å from the empty site", "Zn on Si, 2.3 Å from the empty site"], "element_of_the_empty_site": "Ni", "emptiest_Ni_site_before_it_was_emptied": {"height_A": 1.7, "neighbours_A": {"Si": [2.25, 2.3, 2.32, 2.34, 2.35, 2.36], "Ni": [2.58, 2.65, 2.66]}, "next_atom_beyond_those_A": 3.09, "Voronoi_volume_A3": 11.7}, "nearest_atom_to_that_site_now_A": 0.1, "Zn_to_that_A": 2.54, "host_atoms_well_off_their_sites": 1, "over_the_lowest_form_eV": {"r²SCAN": 1.87}}], "main_hops": [{"hop": 1, "between_forms": ["A", "E"], "atoms_that_move_A": [["Ni", 2.58], ["Zn", 2.19]], "Zn_at_the_top": {"height_A": 0.28, "neighbours_A": {"Ni": [2.38, 2.39, 2.64, 2.68], "Si": [2.44, 2.55, 2.59, 2.64]}, "next_atom_beyond_those_A": 3.19, "Voronoi_volume_A3": 15.1, "Bader_charge_e": 0.36}, "top_over_its_two_ends_eV": {"r²SCAN": [1.65, 0.82]}, "top_over_the_lowest_form_eV": {"r²SCAN": 1.65}}, {"hop": 2, "between_forms": ["one that isn't listed", "one that isn't listed"], "atoms_that_move_A": [["Ni", 2.89]], "Ni_at_the_top": {"height_A": 0.54, "neighbours_A": {"Si": [2.14, 2.21, 2.24, 2.51], "Ni": [2.34, 2.42]}, "next_atom_beyond_those_A": 2.88, "Voronoi_volume_A3": 13.2, "Bader_charge_e": -0.52}, "top_over_the_lowest_form_eV": {"r²SCAN": 1.68}}, {"hop": 3, "between_forms": ["one that isn't listed", "one that isn't listed"], "atoms_that_move_A": [["Ni", 2.89]], "Ni_at_the_top": {"height_A": 0.54, "neighbours_A": {"Si": [2.14, 2.21, 2.24, 2.51], "Ni": [2.34, 2.42]}, "next_atom_beyond_those_A": 2.88, "Voronoi_volume_A3": 13.2, "Bader_charge_e": -0.52}, "top_over_the_lowest_form_eV": {"r²SCAN": 1.68}}, {"hop": 4, "between_forms": ["one that isn't listed", "one that isn't listed"], "atoms_that_move_A": [["Ni", 2.95]], "Ni_at_the_top": {"height_A": 0.55, "neighbours_A": {"Si": [2.15, 2.2, 2.24, 2.36], "Ni": [2.35, 2.42]}, "next_atom_beyond_those_A": 2.99, "Voronoi_volume_A3": 13.4, "Bader_charge_e": -0.57}, "top_over_the_lowest_form_eV": {"r²SCAN": 1.76}}, {"hop": 5, "between_forms": ["D", "B"], "atoms_that_move_A": [["Ni", 2.81]], "Ni_at_the_top": {"height_A": 0.45, "neighbours_A": {"Si": [2.25, 2.28, 2.35, 2.39]}, "next_atom_beyond_those_A": 2.65, "Voronoi_volume_A3": 14.2, "Bader_charge_e": -0.33}, "top_over_its_two_ends_eV": {"r²SCAN": [1.13, 1.76]}, "top_over_the_lowest_form_eV": {"r²SCAN": 1.76}}, {"hop": 6, "between_forms": ["H", "G"], "atoms_that_move_A": [["Si", 2.34], ["Zn", 1.38]], "Zn_at_the_top": {"height_A": 0.7, "neighbours_A": {"Si": [2.43, 2.44, 2.62, 2.93], "Ni": [2.49, 2.68, 2.73, 2.85]}, "next_atom_beyond_those_A": 3.08, "Voronoi_volume_A3": 15.2, "Bader_charge_e": 0.29}, "top_over_its_two_ends_eV": {"r²SCAN": [0.17, 0.49]}, "top_over_the_lowest_form_eV": {"r²SCAN": 2.05}}, {"hop": 7, "between_forms": ["one that isn't listed", "one that isn't listed"], "atoms_that_move_A": [["Ni", 1.82], ["Si", 1.25]], "Ni_at_the_top": {"height_A": 0.9, "neighbours_A": {"Si": [2.29, 2.3, 2.33, 2.52, 2.86], "Zn": [2.65], "Ni": [2.75, 2.86, 2.86]}, "next_atom_beyond_those_A": 3.0, "Voronoi_volume_A3": 13.6, "Bader_charge_e": -0.27}, "top_over_the_lowest_form_eV": {"r²SCAN": 2.34}}, {"hop": 8, "between_forms": ["F", "C"], "atoms_that_move_A": [["Ni", 3.04]], "Ni_at_the_top": {"height_A": 0.09, "neighbours_A": {"Si": [2.1, 2.23, 2.25, 2.31], "Zn": [2.25], "Ni": [2.65, 2.67, 2.74]}, "next_atom_beyond_those_A": 3.32, "Voronoi_volume_A3": 12.2, "Bader_charge_e": -0.74}, "top_over_its_two_ends_eV": {"r²SCAN": [1.31, 2.18]}, "top_over_the_lowest_form_eV": {"r²SCAN": 2.42}}], "lowest_route_along_[010]": {"hops_in_a_repeat": 19, "repeat_A": {"[010]": 6.69, "[-101]": 0.0}, "highest_hop": 5, "migration_barrier_eV": {"r²SCAN": 1.76, "PBEsol": 1.73, "RPBE": 1.53}}, "lowest_route_along_[-101]": {"hops_in_a_repeat": 24, "repeat_A": {"[010]": 0.0, "[-101]": 7.56}, "highest_hop": 8, "migration_barrier_eV": {"r²SCAN": 2.42, "PBEsol": 2.3, "RPBE": 2.18}}}], "result": {"in the perfect crystal": {"migration_barrier_eV": {"r²SCAN": 2.12, "PBEsol": 2.11, "RPBE": 1.85}}, "along [010]": {"migration_barrier_eV": {"r²SCAN": 1.76, "PBEsol": 1.73, "RPBE": 1.53}}, "along [-101]": {"migration_barrier_eV": {"r²SCAN": 2.42, "PBEsol": 2.3, "RPBE": 2.18}}, "segregation_energy_eV_negative_if_bound": {"r²SCAN": -1.88, "PBEsol": -1.59, "RPBE": -1.56}, "easiest_top_over_the_lowest_state_in_the_perfect_crystal_eV": {"r²SCAN": -0.12, "PBEsol": 0.14, "RPBE": -0.03}, "easiest_direction_less_the_perfect_crystal_eV": {"r²SCAN": -0.36, "PBEsol": -0.38, "RPBE": -0.31}, "agreement": "The methods agree on the sign. In r²SCAN, PBEsol and RPBE the migration barrier is lower along the boundary. They span 0.07 eV, or 18% of the largest.", "with_the_segregation_energy_counted": {"about": "That difference plus the segregation energy is the change in the activation energy of the flux that this defect carries, while it's dilute and in equilibrium with the perfect crystal. A strongly bound one soon fills its sites, and then gains less. Another defect may carry more.", "easiest_direction_less_the_perfect_crystal_eV": {"r²SCAN": -2.24, "PBEsol": -1.97, "RPBE": -1.87}, "agreement": "The methods agree on the sign. In r²SCAN, PBEsol and RPBE that flux has a lower activation energy along the boundary. They span 0.37 eV, or 17% of the largest."}, "log10_rates": {"about": "The common logarithm of (kT/h) exp(−E/kT), per second, with that migration barrier as E. The prefactor is assumed, and entropies and correlation are left out, so it may be off by a few powers of ten. It's for a defect that is already there.", "at_100_C": {"easiest direction": {"r²SCAN": -10.9, "PBEsol": -10.5, "RPBE": -7.8, "spread": 3.1}, "perfect crystal": {"r²SCAN": -15.7, "PBEsol": -15.6, "RPBE": -12.1, "spread": 3.6}}, "at_400_C": {"easiest direction": {"r²SCAN": -0.0, "PBEsol": 0.2, "RPBE": 1.7, "spread": 1.7}, "perfect crystal": {"r²SCAN": -2.7, "PBEsol": -2.7, "RPBE": -0.7, "spread": 2.0}}}}, "structures": {"of": "Zn in place of Ni, with one Ni vacancy, at the boundary, relaxed in r²SCAN", "cell_A": [[6.6893, 7.5588, 0.0], [-6.6893, 7.5588, 0.0], [0.0, 0.0, 26.6576]], "boundary_at_z_A": 13.33, "symbols": "Si Si Si Si Si Si Si Si Si Si Si Si Si Si Si Si Ni Ni Ni Ni Ni Ni Ni Ni Ni Ni Ni Ni Ni Ni Ni Ni Ni Ni Ni Ni Ni Ni Ni Ni Si Si Si Si Si Si Si Si Si Si Si Si Si Si Si Si Si Si Si Si Si Si Si Si Si Si Si Si Si Si Si Si Si Si Si Si Si Si Si Si Si Si Si Si Si Si Si Si Si Si Si Si Si Si Si Si Si Si Si Si Si Si Si Si Si Si Si Si Si Si Si Si Si Si Si Si Si Si Si Si Si Si Si Si Si Si Si Si Si Si Si Si Si Si Si Si Ni Ni Ni Ni Ni Ni Ni Ni Ni Ni Ni Ni Ni Ni Ni Ni Ni Ni Ni Ni Ni Ni Ni Ni Ni Ni Ni Ni Ni Ni Ni Ni Ni Ni Ni Ni Ni Ni Ni Ni Ni Ni Ni Ni Ni Ni Ni Ni Ni Ni Ni Ni Ni Ni Ni Ni Ni Ni Ni Ni Ni Ni Ni Ni Ni Ni Ni Ni Ni Ni Ni Ni Ni Ni Ni Ni Ni Ni Ni Ni Ni Ni Ni Ni Ni Ni Zn", "lowest_form_A": [[2.51, 5.13, 0.21], [5.85, 4.46, 0.3], [0.84, 1.82, 1.82], [4.18, 1.82, 1.82], [0.84, 5.6, 24.84], [4.18, 5.6, 24.84], [5.85, 0.68, 26.36], [2.51, 1.35, 26.45], [2.51, 12.69, 0.21], [5.85, 12.02, 0.3], [0.84, 9.38, 1.82], [4.18, 9.38, 1.82], [0.84, 13.16, 24.84], [4.18, 13.16, 24.84], [5.85, 8.24, 26.36], [2.51, 8.91, 26.45], [0.57, 6.38, 0.34], [4.44, 6.38, 0.34], [0.96, 4.14, 1.7], [4.05, 4.14, 1.7], [2.51, 0.21, 1.78], [5.85, 0.26, 1.91], [5.85, 4.04, 24.75], [2.51, 3.99, 24.88], [0.96, 0.36, 24.96], [4.05, 0.36, 24.96], [4.44, 2.61, 26.31], [0.57, 2.6, 26.31], [0.57, 13.94, 0.34], [4.44, 13.94, 0.34], [0.96, 11.7, 1.7], [4.05, 11.7, 1.7], [2.51, 7.77, 1.78], [5.85, 7.82, 1.91], [5.85, 11.6, 24.75], [2.51, 11.55, 24.88], [0.96, 7.92, 24.96], [4.05, 7.92, 24.96], [4.44, 10.16, 26.31], [0.57, 10.16, 26.31], [0.83, 6.31, 2.58], [4.18, 6.31, 2.58], [5.86, 4.38, 3.2], [2.51, 4.41, 3.31], [2.51, 1.32, 3.82], [5.85, 1.31, 3.88], [4.18, 5.98, 5.69], [0.84, 5.96, 5.67], [4.19, 2.89, 6.28], [0.83, 2.89, 6.28], [5.85, 0.96, 7.01], [2.51, 0.96, 7.02], [5.87, 5.44, 7.66], [2.53, 5.42, 7.65], [0.84, 2.52, 9.44], [4.21, 2.55, 9.43], [4.11, 7.04, 10.08], [0.83, 6.98, 9.97], [5.88, 5.17, 11.01], [2.53, 5.1, 10.72], [5.84, 2.03, 11.49], [2.53, 2.09, 11.45], [0.84, 6.36, 13.14], [4.12, 6.92, 12.97], [4.2, 3.13, 13.59], [0.83, 2.82, 13.48], [2.51, 5.73, 15.14], [5.8, 5.64, 15.29], [2.49, 1.23, 15.89], [5.83, 1.22, 15.92], [0.83, 3.12, 16.62], [4.18, 3.15, 16.55], [4.18, 6.23, 17.22], [0.83, 6.23, 17.17], [2.5, 1.59, 19.01], [5.84, 1.58, 19.02], [2.51, 4.68, 19.63], [5.84, 4.67, 19.67], [0.83, 6.61, 20.36], [4.18, 6.61, 20.37], [0.84, 2.15, 20.97], [4.18, 2.15, 20.97], [5.85, 5.07, 22.78], [2.5, 5.07, 22.83], [2.51, 0.62, 23.34], [5.85, 0.58, 23.47], [0.83, 2.52, 24.08], [4.18, 2.52, 24.08], [0.83, 13.86, 2.58], [4.18, 13.87, 2.58], [5.85, 11.94, 3.19], [2.51, 11.97, 3.32], [2.51, 8.87, 3.82], [5.85, 8.87, 3.88], [4.18, 13.54, 5.69], [0.84, 13.55, 5.7], [4.17, 10.45, 6.28], [0.83, 10.44, 6.28], [5.85, 8.52, 7.01], [2.51, 8.53, 7.01], [5.83, 12.98, 7.64], [2.48, 13.0, 7.67], [0.83, 10.12, 9.47], [4.15, 10.11, 9.43], [4.26, 14.59, 10.08], [0.84, 14.6, 10.1], [5.83, 12.66, 10.72], [2.48, 12.73, 11.0], [5.82, 9.65, 11.45], [2.51, 9.59, 11.49], [0.84, 15.06, 12.9], [4.25, 14.48, 12.97], [4.16, 10.69, 13.59], [0.83, 10.0, 13.49], [2.55, 13.2, 15.29], [5.85, 13.28, 15.14], [2.53, 8.77, 15.92], [5.87, 8.79, 15.89], [0.84, 10.67, 16.68], [4.18, 10.71, 16.55], [4.18, 13.79, 17.22], [0.84, 13.76, 17.22], [2.51, 9.14, 19.01], [5.86, 9.14, 19.02], [2.51, 12.24, 19.67], [5.85, 12.24, 19.63], [0.83, 14.16, 20.38], [4.18, 14.17, 20.37], [0.84, 9.7, 20.99], [4.18, 9.71, 20.97], [5.86, 12.63, 22.77], [2.51, 12.63, 22.83], [2.51, 8.18, 23.34], [5.85, 8.14, 23.47], [0.83, 10.08, 24.07], [4.19, 10.08, 24.07], [0.83, 2.88, 4.01], [4.19, 2.88, 4.02], [2.51, 6.62, 4.13], [5.85, 6.59, 4.14], [4.18, 0.68, 5.45], [0.84, 0.68, 5.45], [5.86, 4.4, 5.51], [2.52, 4.39, 5.54], [4.18, 7.02, 7.8], [0.83, 7.01, 7.75], [5.86, 3.18, 7.85], [2.52, 3.17, 7.85], [0.84, 4.79, 9.16], [4.24, 4.84, 9.21], [5.87, 0.98, 9.26], [2.53, 0.99, 9.27], [0.84, 3.64, 11.43], [4.21, 3.63, 11.41], [5.78, 7.38, 11.52], [2.32, 7.28, 11.61], [2.68, 4.96, 12.97], [5.62, 1.2, 13.68], [2.67, 1.2, 13.64], [5.96, 3.4, 15.06], [2.43, 3.42, 15.04], [4.22, 7.26, 15.18], [0.83, 7.33, 15.16], [5.84, 4.63, 17.41], [2.5, 4.67, 17.36], [4.16, 0.94, 17.46], [0.83, 0.91, 17.45], [2.51, 6.88, 18.79], [5.86, 6.88, 18.81], [0.83, 3.18, 18.86], [4.18, 3.16, 18.84], [2.51, 0.56, 21.12], [5.85, 0.56, 21.16], [0.84, 4.41, 21.2], [4.16, 4.41, 21.21], [5.85, 2.78, 22.52], [2.5, 2.82, 22.52], [0.83, 6.64, 22.63], [4.18, 6.63, 22.64], [0.83, 10.44, 4.02], [4.18, 10.44, 4.02], [2.5, 14.18, 4.14], [5.85, 14.14, 4.13], [4.17, 8.24, 5.45], [0.84, 8.23, 5.44], [5.85, 11.94, 5.49], [2.5, 11.96, 5.55], [4.18, 14.58, 7.8], [0.83, 14.59, 7.82], [5.84, 10.72, 7.85], [2.49, 10.74, 7.86], [0.83, 12.4, 9.26], [4.12, 12.4, 9.21], [5.83, 8.55, 9.27], [2.49, 8.54, 9.27], [0.83, 11.17, 11.48], [4.15, 11.19, 11.41], [6.04, 14.84, 11.61], [2.58, 14.94, 11.52], [5.69, 12.52, 12.97], [5.69, 8.76, 13.64], [2.73, 8.76, 13.67], [5.93, 10.98, 15.04], [2.4, 10.96, 15.06], [4.14, 14.82, 15.18], [0.83, 14.75, 15.1], [5.85, 12.23, 17.36], [2.52, 12.19, 17.41], [4.2, 8.5, 17.46], [0.83, 8.47, 17.48], [2.5, 14.44, 18.81], [5.85, 14.44, 18.79], [0.83, 10.72, 18.9], [4.18, 10.72, 18.84], [2.51, 8.12, 21.12], [5.86, 8.12, 21.16], [0.84, 11.96, 21.22], [4.19, 11.97, 21.21], [5.85, 10.34, 22.52], [2.51, 10.38, 22.53], [0.83, 14.19, 22.64], [4.19, 14.19, 22.64], [7.52, 4.94, 13.54]], "top_of_the_easiest_route_A": [[2.51, 5.13, 0.21], [5.85, 4.46, 0.3], [0.84, 1.82, 1.82], [4.18, 1.82, 1.82], [0.84, 5.6, 24.84], [4.18, 5.6, 24.84], [5.85, 0.68, 26.36], [2.51, 1.35, 26.45], [2.51, 12.69, 0.21], [5.85, 12.02, 0.3], [0.84, 9.38, 1.82], [4.18, 9.38, 1.82], [0.84, 13.16, 24.84], [4.18, 13.16, 24.84], [5.85, 8.24, 26.36], [2.51, 8.91, 26.45], [0.57, 6.38, 0.34], [4.44, 6.38, 0.34], [0.96, 4.14, 1.7], [4.05, 4.14, 1.7], [2.51, 0.21, 1.78], [5.85, 0.26, 1.91], [5.85, 4.04, 24.75], [2.51, 3.99, 24.88], [0.96, 0.36, 24.96], [4.05, 0.36, 24.96], [4.44, 2.61, 26.31], [0.57, 2.6, 26.31], [0.57, 13.94, 0.34], [4.44, 13.94, 0.34], [0.96, 11.7, 1.7], [4.05, 11.7, 1.7], [2.51, 7.77, 1.78], [5.85, 7.82, 1.91], [5.85, 11.6, 24.75], [2.51, 11.55, 24.88], [0.96, 7.92, 24.96], [4.05, 7.92, 24.96], [4.44, 10.16, 26.31], [0.57, 10.16, 26.31], [0.83, 6.3, 2.59], [4.18, 6.3, 2.58], [5.85, 4.37, 3.19], [2.51, 4.41, 3.32], [2.51, 1.31, 3.82], [5.85, 1.3, 3.89], [4.2, 5.97, 5.7], [0.85, 5.96, 5.7], [4.19, 2.86, 6.29], [0.85, 2.87, 6.29], [5.86, 0.92, 7.04], [2.5, 0.94, 7.03], [5.86, 5.39, 7.6], [2.55, 5.42, 7.69], [0.85, 2.52, 9.43], [4.19, 2.5, 9.46], [4.42, 6.96, 10.16], [0.86, 7.02, 10.12], [5.88, 5.04, 11.04], [2.56, 5.1, 10.61], [5.86, 2.04, 11.51], [2.47, 1.95, 11.48], [0.81, 6.92, 13.01], [4.2, 8.16, 12.94], [4.15, 2.55, 13.5], [0.82, 3.03, 13.57], [2.53, 5.74, 15.31], [5.82, 5.63, 15.06], [2.46, 1.24, 15.91], [5.85, 1.22, 15.95], [0.86, 3.19, 16.58], [4.16, 3.13, 16.66], [4.21, 6.26, 17.17], [0.83, 6.25, 17.23], [2.48, 1.6, 19.02], [5.84, 1.59, 19.02], [2.51, 4.71, 19.66], [5.85, 4.68, 19.64], [0.84, 6.63, 20.36], [4.19, 6.62, 20.37], [0.83, 2.17, 20.97], [4.17, 2.15, 20.99], [5.86, 5.08, 22.78], [2.5, 5.08, 22.83], [2.5, 0.62, 23.35], [5.85, 0.58, 23.46], [0.83, 2.52, 24.07], [4.18, 2.52, 24.07], [0.83, 13.86, 2.58], [4.18, 13.86, 2.58], [5.86, 11.93, 3.19], [2.5, 11.96, 3.32], [2.51, 8.87, 3.82], [5.86, 8.87, 3.88], [4.18, 13.51, 5.69], [0.83, 13.52, 5.69], [4.18, 10.43, 6.28], [0.83, 10.41, 6.29], [5.86, 8.51, 7.0], [2.53, 8.48, 7.02], [5.86, 12.98, 7.62], [2.47, 12.97, 7.68], [0.84, 10.03, 9.43], [4.18, 10.06, 9.42], [4.13, 14.53, 10.06], [0.68, 14.55, 10.12], [5.86, 12.66, 10.73], [2.48, 12.63, 10.69], [5.86, 9.57, 11.44], [2.56, 9.54, 11.4], [0.65, 14.27, 12.96], [4.11, 14.19, 13.08], [4.16, 11.13, 13.61], [0.76, 10.71, 13.59], [2.47, 13.32, 15.16], [5.85, 13.34, 15.16], [2.51, 8.84, 15.86], [5.87, 8.86, 15.85], [0.78, 10.72, 16.58], [4.18, 10.74, 16.57], [4.16, 13.8, 17.18], [0.8, 13.8, 17.19], [2.52, 9.17, 19.0], [5.84, 9.17, 19.01], [2.5, 12.26, 19.62], [5.84, 12.26, 19.64], [0.82, 14.18, 20.36], [4.17, 14.19, 20.36], [0.83, 9.71, 20.97], [4.18, 9.73, 20.96], [5.84, 12.64, 22.77], [2.5, 12.63, 22.83], [2.51, 8.18, 23.34], [5.85, 8.15, 23.46], [0.83, 10.08, 24.07], [4.18, 10.08, 24.07], [0.84, 2.87, 4.02], [4.19, 2.87, 4.02], [2.51, 6.61, 4.14], [5.85, 6.58, 4.13], [4.17, 0.66, 5.46], [0.85, 0.67, 5.45], [5.86, 4.37, 5.49], [2.53, 4.38, 5.55], [4.22, 6.99, 7.84], [0.86, 6.99, 7.82], [5.86, 3.12, 7.86], [2.52, 3.15, 7.86], [0.82, 4.8, 9.18], [4.31, 4.77, 9.21], [5.84, 0.93, 9.31], [2.5, 0.94, 9.29], [0.88, 3.61, 11.42], [4.11, 3.58, 11.47], [6.22, 8.67, 13.59], [2.66, 7.21, 11.59], [5.03, 6.08, 12.88], [6.04, 1.19, 13.68], [2.28, 1.14, 13.66], [5.72, 3.38, 15.08], [2.6, 3.43, 15.04], [4.22, 7.3, 15.08], [0.85, 7.3, 15.23], [5.83, 4.66, 17.38], [2.52, 4.68, 17.4], [4.15, 0.93, 17.48], [0.8, 0.96, 17.46], [2.53, 6.9, 18.8], [5.84, 6.9, 18.79], [0.83, 3.2, 18.85], [4.16, 3.18, 18.89], [2.49, 0.57, 21.12], [5.85, 0.57, 21.16], [0.83, 4.43, 21.2], [4.18, 4.42, 21.22], [5.85, 2.79, 22.52], [2.5, 2.82, 22.53], [0.83, 6.64, 22.63], [4.19, 6.64, 22.64], [0.83, 10.43, 4.02], [4.18, 10.43, 4.02], [2.51, 14.17, 4.13], [5.86, 14.13, 4.14], [4.18, 8.22, 5.44], [0.85, 8.21, 5.46], [5.86, 11.94, 5.5], [2.5, 11.94, 5.55], [4.17, 14.55, 7.8], [0.81, 14.56, 7.82], [5.86, 10.71, 7.85], [2.5, 10.7, 7.85], [0.75, 12.34, 9.22], [4.2, 12.34, 9.17], [5.87, 8.52, 9.29], [2.54, 8.48, 9.28], [0.9, 11.09, 11.41], [4.18, 11.17, 11.42], [5.77, 14.82, 11.6], [2.42, 14.77, 11.58], [2.37, 12.53, 12.97], [5.96, 12.55, 12.97], [2.15, 8.77, 13.63], [5.87, 11.05, 15.06], [2.47, 11.03, 15.06], [4.15, 14.91, 15.18], [0.78, 14.82, 15.19], [5.84, 12.26, 17.37], [2.49, 12.24, 17.36], [4.2, 8.53, 17.42], [0.86, 8.52, 17.48], [2.48, 14.45, 18.78], [5.84, 14.45, 18.8], [0.83, 10.74, 18.85], [4.18, 10.76, 18.84], [2.52, 8.14, 21.11], [5.85, 8.14, 21.15], [0.84, 11.98, 21.2], [4.17, 11.98, 21.2], [5.85, 10.35, 22.52], [2.51, 10.38, 22.52], [0.83, 14.2, 22.63], [4.18, 14.2, 22.63], [2.65, 4.91, 13.02]]}, "notes_on_the_results": {"doubts": ["For Zn in place of Ni, with one Ni vacancy, at the boundary: its route along [-101] passes a form with an atom on another element's site, and such routes weren't sought systematically.", "For Zn in place of Ni, with one Ni vacancy, in the perfect crystal: its route in any direction passes a form with an atom on another element's site, and such routes weren't sought systematically."]}, "run_times": ["search for forms and paths on the learned potential PET-MAD, 2 runs (223 atoms): 110 to 20,130 s each on 16 vCPUs (AMD EPYC 9755).", "r²SCAN relaxations of forms, paths and saddles in the DFT code, 24 runs (223 atoms): 11 to 285 s each on one H100.", "force constants on the learned potential PET-MAD, from which DFT's optimiser starts, 19 runs (223 atoms): 74 to 776 s each on 8 vCPUs (AMD EPYC 9755).", "search for forms and paths on the learned potential PET-MAD, 17 runs (95 to 223 atoms): 5 to 3,627 s each on 8 vCPUs (AMD EPYC, AMD EPYC 9755, Intel Xeon).", "r²SCAN single point, with a search for lower electronic states, in the DFT code, 16 runs (223 atoms): 53 to 59 s each on one H100.", "PBEsol stresses of the perfect crystal, for its lattice, in the DFT code (8 atoms): 54 s on 16 vCPUs (AMD EPYC).", "PBEsol single point, with a search for lower electronic states, in the DFT code, 5 runs (223 atoms): 27 to 28 s each on one H100.", "RPBE stresses of the perfect crystal, for its lattice, in the DFT code (8 atoms): 49 s on 16 vCPUs (AMD EPYC).", "RPBE single point, with a search for lower electronic states, in the DFT code, 5 runs (223 atoms): 28 to 35 s each on one H100.", "r²SCAN single point, with a search for lower electronic states, in the DFT code (224 atoms): 55 s on one H200.", "PBEsol single point, with a search for lower electronic states, in the DFT code (224 atoms): 27 s on one H200.", "RPBE single point, with a search for lower electronic states, in the DFT code (224 atoms): 39 s on one H200.", "r²SCAN relaxations of forms, paths and saddles in the DFT code, 20 runs (95 atoms): 161 to 1,197 s each on 8 vCPUs (AMD EPYC 9755).", "r²SCAN single point, with a search for lower electronic states, in the DFT code, 10 runs (95 to 96 atoms): 413 to 800 s each on 8 vCPUs (AMD EPYC, AMD EPYC 9755).", "PBEsol single point, with a search for lower electronic states, in the DFT code, 5 runs (95 to 96 atoms): 172 to 312 s each on 8 vCPUs (AMD EPYC, AMD EPYC 9755).", "RPBE single point, with a search for lower electronic states, in the DFT code, 5 runs (95 to 96 atoms): 156 to 289 s each on 8 vCPUs (AMD EPYC, AMD EPYC 9755)."]}